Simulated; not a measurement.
{"formula": "ZrCu5Al7", "space_group": "Imm2", "property": "orbital make-up of the electronic states", "method": {"name": "r²SCAN, with Löwdin's projections of the states", "program": "our DFT code", "known_error": "In our tests on 61 crystals, our DFT code and VASP agreed within 0.05 eV on a centre and 1 point on a share nine times in ten, but another choice of orbitals often changes a share by 10 to 60% of itself, and typically moves a centre by 0.1 eV, or by 0.3 for an early metal's d and 0.7 for a metal's p."}, "notes": ["Our DFT code projects the states on free atoms' orbitals, made orthogonal by Löwdin's method, and our own script averages over energy, so counts and shares are approximate.", "A shell's centre is the mean energy of the middle 80% of its filled states, over all its element's atoms, and its marks are the means around their 10% and 90% points. Its count includes its share of the bonds, so a formally empty shell has one too.", "Energies are from the Fermi level, and states are counted down to −12 eV, or −17 for Zr 4d and Al 3p. A shell may have gaps between its marks, so its centre is a mean and needn't be a level. Weight in a distant band can pull a mark far out, and the centre too.", "Densities of states are of both spins, and are converged to about 5%, except beside narrow peaks and in dips. Those at the Fermi level are averaged over about 0.1 eV, so beside a steep edge they take in its tail.", "The rest of the states lies in shells that aren't named, such as most elements' outer s, or in no orbital, as between the atoms. Most metals' empty p shells aren't projected on, so their neighbours' counts and shares take in part of that weight."], "values": {"filled_shells": {"Zr 4d": {"electrons_per_atom": 3.4, "centre_eV": -2.26, "lower_mark_eV": -5.9, "upper_mark_eV": -0.4}, "Cu 3d": {"electrons_per_atom": 9.7, "centre_eV": -4.21, "lower_mark_eV": -5.4, "upper_mark_eV": -2.9}, "Al 3p": {"electrons_per_atom": 2.4, "centre_eV": -4.31, "lower_mark_eV": -8.6, "upper_mark_eV": -1.1}}, "states_at_the_fermi_level_per_eV_per_atom": 0.22, "mean_states_per_eV_per_atom_in_ranges_from_the_fermi_level": {"−1.5 to 0 eV": 0.28, "−0.3 to 0 eV": 0.22, "0 to 0.3 eV": 0.23, "0 to 1.5 eV": 0.32}, "shares_at_the_fermi_level_percent": {"Al 3p": 42, "Zr 4d": 30, "Cu 3d": 9, "the rest": 19}, "states_at_the_fermi_level_per_eV_per_atom_of_its_element": {"Zr 4d": 0.85, "Cu 3d": 0.053, "Al 3p": 0.17}}, "structure": {"cell": {"a": 5.049, "b": 8.549, "c": 8.511}, "sites": [["Zr", "2a", 0, 0, 0], ["Cu", "2b", 0, 0.5, 0.2627], ["Cu", "8e", 0.2483, 0.2531, 0.7426], ["Al", "2a", 0, 0, 0.3451], ["Al", "2a", 0, 0, 0.6557], ["Al", "2b", 0, 0.5, 0.7206], ["Al", "4d", 0, 0.3028, 0.4862], ["Al", "4d", 0, 0.3437, 1.0011]], "relaxed_in": "r²SCAN", "starting_structure": "a calculated one from the Alexandria database"}, "ground_state": {"method": "r²SCAN", "program": "our DFT code", "energy_above_hull_meV_per_atom": 2, "magnetic_order": "none"}, "notes_on_the_results": {"notes": ["Within 1.5 eV of the Fermi level the density of states, per eV and atom and averaged over about 0.1 eV, is highest (0.47) at the upper end of that range. Within 1.5 eV of the Fermi level it is lowest (0.21) at −0.10 eV."]}, "run_times": {"this_property": ["Our DFT code, r²SCAN single point with density of states (13 atoms, 8×8×8 k-mesh, 15×15×15 k-mesh for the density of states): 82 s on 16 vCPUs (AMD EPYC)."]}}